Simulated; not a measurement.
{"formula": "LiEuBi", "space_group": "Pnma", "property": "magnetic moments under pressure", "method": {"name": "r²SCAN+rVV10, from cells of slightly less and more volume with the shape and atoms relaxed, at 0 K", "program": "dft", "known_error": "In our tests of r²SCAN on three strongly magnetic metals, the net moment's fall with pressure was within 12% of the measured one in two of them, but three times too small in YFe₂, and in 29 crystals whose d ln m/d ln V was 1 or more, another meta-GGA found no magnetic order in half, and typically differed by a factor of two in the rest."}, "notes": ["The values leave out spin–orbit coupling.", "The remaining notes are on the crystal's structure and ground state.", "r²SCAN can make the volume of a compound of divalent Eu 5% too small."], "caution": "The crystal's structure or ground state is in some doubt; see the notes after the results.", "structure": {"cell": {"a": 7.923, "b": 4.841, "c": 8.463}, "sites": [["Li", "4c", 0.164, 0.25, 0.077], ["Eu", "4c", 0.0038, 0.25, 0.7116], ["Bi", "4c", 0.2732, 0.25, 0.4078]], "relaxed_in": "r²SCAN+rVV10", "starting_structure": "a calculated one from the Materials Project"}, "values": {"log_moment_slope_with_log_volume": -0.01, "hydrostatic_bulk_modulus_GPa": 34.6}, "ground_state": {"method": "r²SCAN+rVV10", "program": "dft", "energy_above_hull_meV_per_atom": 0, "magnetic_order": "ferromagnetic"}, "notes_on_the_results": {"notes": ["With 2% less and more volume (steps of 0.02 in ln V), and the shape and atoms relaxed, in the same magnetic order, the pressure changes by +0.72 and −0.66 GPa, which is a bulk modulus of 34.6 GPa. Each 1% of volume changes a by 0.37%, b by 0.23% and c by 0.40%.", "The integral of the spin density's size, which is 2.41 μB per atom, changes by +0.02% when squeezed and by −0.02% when stretched, so d ln m/d ln V is −0.01. The net moment doesn't change.", "The remaining notes are on the crystal's structure and ground state.", "r²SCAN puts europium's filled 4f states too high, which often closes a gap, and then makes its magnetic order unreliable. In that functional the crystal's electrons nearly fill whole bands, so the real one may well be a semiconductor.", "Spin–orbit coupling takes the ground state's density of states at the Fermi level from 0.11 to 0.42 per eV per atom.", "r²SCAN+rVV10 can choose the wrong magnetic order in a metal."]}, "run_times": {"this_property": ["r²SCAN+rVV10 relaxation in a fixed cell, 6 runs (12 atoms, 300 k-points, spin-polarised): from 27 s (1 step) to 67 s (3 steps) on 16 vCPUs (AMD EPYC), summing to 5.0 min."]}}